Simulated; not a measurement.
{"formula": "Li2Pb3NpS6", "space_group": "C2/m", "property": "relaxed structure and formation energy", "method": {"name": "r²SCAN", "program": "dft", "known_error": "On compounds of Pa to Cm in our tests, with or without rVV10, it missed over 50 measured formation enthalpies by 0.07 to 0.08 eV per atom and 147 volumes by 2.2% on average."}, "notes": ["A learned potential took the relaxation's first steps, and DFT finished it. No distortion of lower symmetry was looked for, except any that an order of spins or orbitals brings, so the crystal may be unstable against one.", "The values with spin–orbit coupling rest on a further run, with no atom moved and the spins started along c. All the others leave it out. With Pa to Cm we haven't tested the coupling's effect on the formation energy against measurement, and it can differ much between functionals and between programs.", "The hull is built from a list of measured and predicted phases of these elements, in the same method. Most of those were relaxed by a learned potential and then loosely by DFT, which in a few left the potential's cell as it was.", "In our tests the cohesive energies of Th to Cm missed by up to 1 eV per atom.", "Without spin–orbit coupling, which lowers free atoms of Tl, Pb, Bi and Po, the cohesive energy is too high.", "A label such as Pb1 counts that element's sites, in the structure's order.", "The formation energy is relative to bcc Li, fcc Pb, α-Np and orthorhombic S₈.", "Our list of phases has no other structure of this formula, so none was compared.", "A partly filled 5f shell has several states in r²SCAN, and a calculation can end in one that is up to 0.1 eV per atom above the lowest, with another gap and another ranking of the magnetic orders.", "The moments on neptunium are the spins alone, without the orbital moment, which opposes the spin and is usually as large or larger. The real moments on neptunium, and their order, may be quite different, or they may vanish.", "Neptunium has no stable isotope, so this crystal is radioactive.", "With spin–orbit coupling a gap in r²SCAN is usually too narrow, so it needn't be nearer the real one than the gap without.", "r²SCAN can choose the wrong magnetic order, or give one to a crystal that really has none."], "values": {"formation_energy_eV_per_atom": -1.175, "energy_above_hull_meV_per_atom": 15, "cohesive_energy_eV_per_atom": 3.98, "band_gap_eV": 1.22, "gap_is_direct": false, "least_direct_gap_eV": 1.29, "density_g_per_cm3": 6.22, "volume_Å3_per_atom": 23.71, "magnetic_order": "antiferromagnetic", "kind_of_order_is_decided_in_this_method": true, "net_moment_μB_per_formula_unit": 0.0, "formation_energy_with_spin_orbit_eV_per_atom": -1.108, "band_gap_with_spin_orbit_eV": 1.05, "dimensions_of_bonding": 3, "is_polar": false, "nearest_neighbours_Å": {"Li–S": 2.67, "Np–S": 2.7, "Pb–S": 2.87}, "neighbours": {"Li": "6 S (2 at 2.67, 2 at 2.74 and 2 at 3.08 Å) [LiS₆ octahedron, uneven bonds, angles 82 to 99°]", "Pb1": "6 S (2 at 2.95 and 4 at 2.97 Å) [PbS₆ octahedron, angles 81 to 99°]", "Pb2": "6 S (2 at 2.87, 2 at 2.97 and 2 at 3.09 Å) [PbS₆ octahedron, angles 83 to 97°]", "Np": "6 S (4 at 2.70 and 2 at 2.72 Å) [NpS₆ octahedron]", "S1": "1 Np at 2.72 Å, 3 Pb (2 at 2.87 and 1 at 2.95 Å) and 2 Li at 3.08 Å", "S2": "2 Li at 2.67 and 2.74 Å, 1 Np at 2.70 Å and 3 Pb (2 at 2.97 and 1 at 3.09 Å)"}, "shortest_distances_of_other_pairs_Å": {"Li–Li": 3.82, "Li–Np": 3.82, "Li–Pb": 3.98}, "lowest_mixture_of_other_formulas": [{"formula": "PbS", "space_group": "Fm-3m", "share_of_atoms": 0.5, "formation_energy_eV_per_atom": -0.666, "structure_is_from": "the Materials Project"}, {"formula": "Li2NpS3", "space_group": "Cmmm", "share_of_atoms": 0.5, "formation_energy_eV_per_atom": -1.715, "structure_is_from": "our own calculations"}], "energy_above_that_mixture_meV_per_atom": 15}, "structure": {"cell": {"a": 6.937, "b": 12.114, "c": 7.11, "beta": 107.77}, "sites": [["Li", "4g", 0, 0.1843, 0], ["Pb", "2c", 0, 0, 0.5], ["Pb", "4h", 0, 0.3328, 0.5], ["Np", "2b", 0, 0.5, 0], ["S", "4i", 0.2655, 0, 0.2451], ["S", "8j", 0.2381, 0.3407, 0.2172]], "relaxed_in": "r²SCAN", "before_relaxation": {"source": "a calculated one from the Alexandria database", "space_group": "C2/m", "cell": {"a": 6.949, "b": 12.129, "c": 7.12, "beta": 107.81}, "sites": [["Li", "4g", 0, 0.1835, 0], ["Pb", "2c", 0, 0, 0.5], ["Pb", "4h", 0, 0.333, 0.5], ["Np", "2b", 0, 0.5, 0], ["S", "4i", 0.2641, 0, 0.2423], ["S", "8j", 0.2377, 0.3408, 0.2156]]}}, "notes_on_the_results": {"notes": ["Through its 6 S, Li shares edges with 3 Li, 6 Pb and 3 Np, and corners with 6 Pb. Through its 6 S, each Pb shares edges with 4 Li, 6 Pb and 2 Np, and corners with 4 Li and 2 Np. Through its 6 S, Np shares edges with 6 Li and 6 Pb, and corners with 6 Pb.", "Its gap is called direct or indirect in the zone of the magnetic cell, which is twice as large as the crystal's primitive cell and folds its bands. r²SCAN puts the filled 5f levels of neptunium too high and the empty ones too low, so the real gap may be much wider than r²SCAN's."]}, "run_times": {"relaxation_and_ground_state": ["The learned potential PET-OMat, first guess at the structure, which DFT may not use (12 atoms): 7 s on 4 vCPUs (Intel Xeon).", "r²SCAN single point, 9 runs: from 7 s (12 atoms, 3×3×3 k-mesh, light settings) to 2.2 min (24 atoms, 12 k-points, spin-polarised, light settings) on 4 vCPUs, summing to 8.9 min.", "r²SCAN single point, 4 runs (spin-polarised): from 50 s (12 atoms, 135 k-points) to 3.0 min (24 atoms, 18 k-points, light settings) on 16 vCPUs (Intel Xeon), summing to 9.0 min.", "r²SCAN relaxation, 3 runs (spin-polarised): from 91 s (24 atoms, 24 k-points, 2 steps) to 2.7 min (12 atoms, 80 k-points, 5 steps) on 16 vCPUs (Intel Xeon), summing to 6.0 min.", "r²SCAN single point with band energies, 4 runs (24 atoms, spin-polarised): from 93 s (12 k-points, bands at 11 k-points) to 3.8 min (80 k-points, bands at 104 k-points) on 16 vCPUs (Intel Xeon), summing to 11 min.", "r²SCAN+SOC single point with band energies, 2 runs (24 atoms, 12 k-points): 8.1 min (bands at 11 k-points) and 94 min (with a search for the band edges over many further k-points) on 16 vCPUs (Intel Xeon).", "Together these used 35 vCPU-hours."]}}